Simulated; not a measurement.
{"formula": "YSbSe3", "space_group": "P2_1/m", "property": "point defect", "of": {"defect": "Mg on Y's site"}, "method": {"name": "DD-RSH-CAM supercell at one k-point, with the atoms held where r²SCAN+rVV10 left them after a search in PBEsol, and corrected for its size", "program": "VASP 6.6.1, with our DFT code for the band gap and the permittivities, and pydefect 0.10.1 for the correction", "known_error": "Four deep acceptors' levels were 0.4 to 1.2 eV deeper than measured."}, "notes": ["Charges from +1 to −1 were calculated, in a supercell of 50 atoms whose images lie 10.9 Å apart. There, at one mean-value k-point, away from Γ, VASP relaxed nine defect structures with PBEsol, and then, with r²SCAN+rVV10, the best at each charge that the defect held. A relaxation stops, often at its first step in the second functional, once it is predicted to gain under 4 meV more in the first or 8 meV in the second, and that gain is counted. One that runs out of steps may have up to 50 meV left. The size correction (after Kumagai and Oba) uses a static permittivity of 8 to 28 by axis.", "Only the nearest neighbours are listed, so longer bonds may be left out.", "A shallow level's depth isn't the hybrid's own, since the model takes its mass and permittivity from the study in r²SCAN.", "The remaining notes are on the crystal's structure and ground state.", "Without spin–orbit coupling, a narrow gap in r²SCAN+rVV10 of a compound of Sb, Te, Hg or Tl can be too wide as well as too narrow."], "caution": "Some of these results are doubtful; see the notes after them.", "values": {"host_band_gap_eV": 1.46, "stable_charges": [0, -1], "transition_levels": [{"charges": "0/-1", "above_valence_band_eV": 0.04, "below_conduction_band_eV": 1.42, "kind": "shallow acceptor"}]}, "structure": {"cell": {"a": 7.237, "b": 4.044, "c": 9.69, "beta": 90.37}, "sites": [["Y", "2e", 0.0745, 0.25, 0.1839], ["Sb", "2e", 0.4128, 0.25, 0.7979], ["Se", "2e", 0.1, 0.25, 0.6569], ["Se", "2e", 0.4211, 0.25, 0.3424], ["Se", "2e", 0.7718, 0.25, 0.9921]], "relaxed_in": "r²SCAN+rVV10", "starting_structure": "a calculated one from the Alexandria database"}, "ground_state": {"method": "r²SCAN+rVV10", "program": "our DFT code", "energy_above_hull_meV_per_atom": 30, "magnetic_order": "none"}, "notes_on_the_results": {"notes": ["VASP then ran DD-RSH-CAM on two of the defect's structures and on the perfect cell, with the atoms held. Those are the states that were stable in r²SCAN or might become so, and the hybrid hasn't tested any other charge. The valence-band top is the perfect cell's highest level, moved by r²SCAN's step from its k-point to the true top, and the gap of 1.5 eV is DD-RSH-CAM's by our DFT code. These values leave out spin–orbit coupling, which narrows the ground state's gap by 0.05 eV. DD-RSH-CAM's share of exact exchange falls from 100% at short range to 12% at long range, which is the inverse of the crystal's electronic permittivity, and is half way between at 0.4 Å.", "As the Fermi level rises through the gap, the defect's charge goes from 0 to −1. (0/−1) is shallow: no deeper state of its hole was found, and a hydrogen-like model with a calculated band mass of 0.69 free-electron masses binds it by roughly 0.035 eV. No positive state was found to be stable in the gap.", "Counting from the valence-band top, the study from r²SCAN+rVV10's energies, in HSE06's gap of 1.3 eV, has (0/−1) shallow, about 0.035 eV from the valence-band top by a hydrogen-like model.", "At a charge of −1, it has 6 Se at 2.72 to 2.88 Å, where Y had 6 Se at 2.84 to 2.93 Å.", "In DD-RSH-CAM some of the charge is in a band at a charge of 0, so that state is left out.", "These further numbers aren't settled. A state at a charge of 0 isn't counted, since some of the charge is in a band. If it is counted, then by DD-RSH-CAM's own states, at 0 and −1, (0/−1) lies 0.14 eV above the valence-band top. The energy of so spread a hole depends on the cell. At its one k-point, the perfect crystal's highest filled level lies 0.25 eV below the valence-band top, and the hole gains up to 0.19 eV by exchange with itself."]}, "run_times": {"this_property": ["Our DFT code, r²SCAN DFPT permittivity and Born charges with their ground state (10 atoms, 96 k-points, further k-points of its own for the field's response): 2.0 min on 4 vCPUs (Intel Xeon 6975P-C).", "Our DFT code, RPA@r²SCAN dielectric matrix at one q-point with its ground state (10 atoms, 2 k-points, 1,183 empty bands, 150 eV screening cutoff): 18 s on 16 vCPUs (AMD EPYC).", "Our DFT code, DD-RSH-CAM single point (10 atoms, 72 k-points): 4.8 min on 16 vCPUs (AMD EPYC).", "Our DFT code, DD-RSH-CAM's screened stand-in single point with band energies (10 atoms, 72 k-points, bands at 3 k-points): 5.9 min on 16 vCPUs (Intel Xeon).", "Our DFT code, r²SCAN single point, 2 runs (10 atoms): 13 s (36 k-points) and 20 s (140 k-points) on 4 vCPUs (AMD EPYC).", "Our DFT code, r²SCAN single point with band energies (10 atoms, 36 k-points, bands at 86 k-points): 12 s on 16 vCPUs (AMD EPYC).", "Our DFT code, r²SCAN single point with band energies, 2 runs (10 atoms, 36 k-points): 12 s (bands at 22 k-points) and 22 s (bands at 29 k-points) on 4 vCPUs (AMD EPYC).", "Our DFT code, HSE06 single point with band energies (10 atoms, 72 k-points, bands at 3 k-points): 4.0 min on 16 vCPUs (Intel Xeon).", "Our DFT code, r²SCAN single point with band energies (10 atoms, 72 k-points, bands at 4 k-points): 11 s on 4 vCPUs (Intel Xeon 6975P-C).", "Our DFT code, r²SCAN DFPT Γ-point phonons, permittivity and Born charges with their ground state (10 atoms, 96 k-points, further k-points of its own for the field's response): 68 s on 16 vCPUs (AMD EPYC).", "pydefect, finite-size charge corrections, 9 runs: 2 s each on 4 vCPUs, summing to 18 s.", "Its runs, timed or not, include those on the perfect crystal, and the semilocal search for the defect's structures."]}}